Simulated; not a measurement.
{"reaction": "AuCl(OH2) → AuCl + H2O", "what": "Loss of OH2 from aquachlorogold as a neutral molecule, in the gas", "ligands": {"OH2": "aqua"}, "about": "Each species is calculated as one uncharged molecule in vacuum, in its lowest form found, whatever its form in a real solid, liquid or vapour. Molecules are chosen to fill series, and some have never been made.", "series": ["Loss of OH2 from MCl(OH2) as a neutral molecule, in the gas", "Loss of L from AuClL as a neutral molecule, in the gas"], "method": {"program": "The DFT code, in Gaussian basis sets, with all electrons and scalar relativity (X2C).", "structures": "Shapes, conformers and spins were searched with the learned potential OrbMol-v2. The lowest few of each spin were then relaxed in PBE0-D3(BJ), which also gave the harmonic vibrations. That used x2c-TZVPPall on C and H, and the energies' basis on other atoms.", "energies": "Single points on those structures, each with a search for lower electronic states, in x2c-TZVPPall (quadruple zeta from K on) with added diffuse functions, and with no counterpoise correction. Open shells are unrestricted, and so is a singlet where that lowers it. Each species has the spin that is lowest in ωB97M-V, which is the main method. ωB97M(2) is a double hybrid. Its second-order term can fail badly for a partly filled d shell, above all in the first row.", "CCSD(T)": "On restricted Hartree–Fock orbitals, in x2c-TZVPPall, plus MP2's change on going to x2c-QZVPPall with added diffuse functions. Hf to Hg instead have cc-pwCVTZ-PP and cc-pwCVQZ-PP, with core potentials. The valence is correlated, with any shells just under it, and the rest is frozen. It isn't extrapolated to a complete basis.", "thermal_terms": "An ideal gas at 1 bar, of rigid rotors with PBE0-D3(BJ)'s unscaled harmonic vibrations. The entropy of modes under about 100 cm⁻¹ is damped by Grimme's formula. Only one conformer counts, so entropies and free energies of floppy molecules are rough. All the methods share these terms, and the spin–orbit shift.", "charges_and_bond_orders": "Intrinsic charges and spin populations come from the DFT code's own form of intrinsic atomic orbitals, and bond orders are Wiberg–Mayer indices in similar orbitals.", "spin_orbit_coupling": "Its shift is that of self-consistent two-component PBE0, in a triple-zeta basis with spin–orbit core potentials on heavy atoms. A light degenerate radical has its first-order lowering instead, and a free F, Cl or Br atom has its hydride's shift plus that lowering (an atom's from the DFT code's built-in PBE atom)."}, "check_against_measurements": "On 25 measured binding enthalpies of neutral ligands (mostly CO on transition metals, and amines and ethers on group 13), ωB97M-V is off by a mean of 13 kJ/mol (12%), and misses the marks that were set beforehand. Its changes between like molecules are 52% off, and 23 of the 27 clear ones have the right sign. The other methods' mean errors are PBE0-D3(BJ) 14% (a miss), r²SCAN-D4 17% (a miss), ωB97M(2) 27% (a miss), CCSD(T) 9.9% on 18. CCSD(T)'s leaves out 2 cases with a free Cu atom or opposed spins, withheld by a rule made after this check showed that such values can be far off.", "check_of_the_search": "Of 139 random reactions that were searched again, with 2.5 times the effort and other random starts, 0 of 263 species and 2 of 32 saddles came out over 4 kJ/mol lower. The largest fall in a barrier was 41 kJ/mol (13%). The reaction enthalpies moved by a mean of 0.1 kJ/mol (0.04%). That leaves out 1 whose repeat hadn't ended.", "products_less_reactants": {"enthalpy_at_298_K_kJ_per_mol": {"ωB97M-V": 107.4, "PBE0-D3(BJ)": 110.0, "r²SCAN-D4": 121.8, "ωB97M(2)": 116.0, "CCSD(T)": 111.5}, "agreement": "The 5 values agree on its sign. They span 14 kJ/mol, or 13% of ωB97M-V's.", "its_parts_kJ_per_mol": {"ωB97M-V electronic energy": 112.3, "spin–orbit shift": 1.9, "PBE0-D3(BJ) zero-point energy": -10.2, "heating to 298 K": 3.3}, "PBE0-D3(BJ)_entropy_at_298_K_J_per_mol_K": 129, "ωB97M-V_Gibbs_energy_at_1_bar_kJ_per_mol": {"298 K": 69, "500 K": 42, "700 K": 17}, "D3(BJ)_dispersion's_part_of_PBE0's_value_kJ_per_mol": 3.7}, "the_broken_bond_in_PBE0-D3(BJ)": {"ligand": "OH2", "distances_Å": {"Au–O": 2.131}, "bond_order": 0.25, "relaxed_force_constant_N_per_m": 130, "ligand's_intrinsic_charge_e": 0.15, "ligand's_Bader_charge_e": 0.13, "electronic_energy_to_part_the_unrelaxed_fragments_kJ_per_mol": 116, "their_relaxation_afterwards_kJ_per_mol": {"the rest": 0, "the ligand": 0}}, "ceilings_on_the_rate": {"method": "A rough ceiling, as no path was searched: the equilibrium constant, times the rate at which the two products would rejoin if every collision of hard spheres 5 Å across did so, and at most kT/h. A barrier to rejoining, a change of spin or the need to line up makes the real rate lower, perhaps by powers of ten. It's the forward rate alone, in the high-pressure limit, so a small molecule at a reactor's pressure can be far slower, and a surface far faster. The rates aren't checked against measurements, and an error of 10 kJ/mol changes one 8-fold at 300 °C. The methods share their entropies, whose error can be tenfold too, and isn't in the spread.", "200 °C": {"log10_of_the_rate_per_s": {"ωB97M-V": 4.9, "PBE0-D3(BJ)": 4.6, "r²SCAN-D4": 3.3, "ωB97M(2)": 4.0, "CCSD(T)": 4.4}, "spread_across_methods_in_powers_of_ten": 1.6, "in_ωB97M-V": {"set_by": "the products' parting", "ΔH_kJ_per_mol": 106, "log10_of_the_prefactor_of_exp(−ΔH/RT)_per_s": 16.7}}, "300 °C": {"log10_of_the_rate_per_s": {"ωB97M-V": 6.9, "PBE0-D3(BJ)": 6.7, "r²SCAN-D4": 5.6, "ωB97M(2)": 6.1, "CCSD(T)": 6.5}, "spread_across_methods_in_powers_of_ten": 1.3, "in_ωB97M-V": {"set_by": "the products' parting", "ΔH_kJ_per_mol": 106, "log10_of_the_prefactor_of_exp(−ΔH/RT)_per_s": 16.6}}, "400 °C": {"log10_of_the_rate_per_s": {"ωB97M-V": 8.3, "PBE0-D3(BJ)": 8.1, "r²SCAN-D4": 7.2, "ωB97M(2)": 7.7, "CCSD(T)": 8.0}, "spread_across_methods_in_powers_of_ten": 1.1, "in_ωB97M-V": {"set_by": "the products' parting", "ΔH_kJ_per_mol": 105, "log10_of_the_prefactor_of_exp(−ΔH/RT)_per_s": 16.5}}}, "species": [{"species": "AuCl(OH2)", "name": "aquachlorogold", "formula": "H2AuClO", "spin": "singlet", "starts_relaxed": {"by the learned potential": 40, "by DFT, until clearly higher": 3}, "in_PBE0-D3(BJ)": {"bonds_to_the_centre": [{"ligand": "Cl", "count": 1, "distances_Å": {"Au–Cl": 2.207}, "bond_order": 0.71, "relaxed_force_constant_N_per_m": 269, "ligand's_intrinsic_charge_e": -0.51}, {"ligand": "OH2", "count": 1, "distances_Å": {"Au–O": 2.131}, "bond_order": 0.25, "relaxed_force_constant_N_per_m": 130, "ligand's_intrinsic_charge_e": 0.15}], "angles_degrees": {"Cl–Au–O": [180]}, "centre's_charge_e": {"intrinsic": 0.36, "Bader": 0.32}, "dipole_moment_D": 7.55, "highest_filled_level_eV": -7.16, "orbital_gap_eV": 5.33, "zero_point_energy_kJ_per_mol": 69.0, "entropy_at_298_K_J_per_mol_K": 311, "strongest_harmonic_infrared_bands_[cm⁻¹,km/mol]": [[399, 25], [527, 243], [1628, 89], [3819, 79], [3913, 151]], "atoms_Å": "Au 0.000 0.000 0.000; Cl -0.263 -0.701 -2.076; O 0.263 0.671 2.006; H 0.262 1.632 2.039; H -0.468 0.374 2.556"}}, {"species": "AuCl", "name": "gold monochloride", "formula": "AuCl", "spin": "singlet", "spins_tried": ["singlet", "triplet"], "starts_relaxed": {"by the learned potential": 14, "by DFT, until clearly higher": 2}, "in_PBE0-D3(BJ)": {"bonds_to_the_centre": [{"ligand": "Cl", "count": 1, "distances_Å": {"Au–Cl": 2.212}, "bond_order": 0.87, "relaxed_force_constant_N_per_m": 243, "ligand's_intrinsic_charge_e": -0.42}], "centre's_charge_e": {"intrinsic": 0.42, "Bader": 0.36}, "dipole_moment_D": 3.75, "highest_filled_level_eV": -8.01, "orbital_gap_eV": 4.24, "zero_point_energy_kJ_per_mol": 2.2, "entropy_at_298_K_J_per_mol_K": 252, "strongest_harmonic_infrared_bands_[cm⁻¹,km/mol]": [[371, 10]], "atoms_Å": "Au 0.000 0.000 0.000; Cl 0.393 0.899 1.983"}}, {"species": "H2O", "name": "water", "formula": "H2O", "smiles": "O", "spin": "singlet"}], "run_times": ["search over shapes, conformers and spins, with the learned potential OrbMol-v2, 3 runs (2 to 5 atoms): 10 to 27 s each on 4 vCPUs (AMD EPYC).", "PBE0-D3(BJ) relaxations and vibrations, in the DFT code, 3 runs (2 to 5 atoms): 7 to 219 s each on 4 vCPUs (AMD EPYC).", "single points in four functionals, with PBE0's charges and bond orders, in the DFT code, 3 runs (2 to 5 atoms): 13 to 98 s each on 4 vCPUs (AMD EPYC).", "PBE0 single points without and with spin–orbit coupling, in the DFT code, 3 runs (2 to 5 atoms): 3 to 11 s each on 4 vCPUs (AMD EPYC).", "CCSD(T) in a triple-zeta basis, and MP2 in a quadruple-zeta one, in the DFT code, 2 runs (2 to 5 atoms): 7 to 28 s each on 8 vCPUs (AMD EPYC).", "CCSD(T) in a triple-zeta basis, and MP2 in a quadruple-zeta one, in the DFT code (3 atoms): 3 s on 4 vCPUs (AMD EPYC).", "PBE0-D3(BJ) single points of the two unrelaxed fragments, in the DFT code (2 atoms): 14 s on 4 vCPUs (AMD EPYC)."]}